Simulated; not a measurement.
{"formula": "SnSe2", "space_group": "P-3m1", "property": "band gap", "method": {"name": "HSE06, without phonons or spin–orbit coupling, but for the values that name the coupling", "program": "dft", "known_error": "In our tests on 150 semiconductors to which it gave 1 to 4 eV, HSE06 missed the measured gap by 0.3 eV on average, and was up to about 1 eV too narrow in ionic ones."}, "notes": ["HSE06's band edges were sought on its k-mesh, at points where the ground state's bands lie at or near their edges, and where its own levels pointed to a narrower gap. So a place that symmetry doesn't fix is usually taken from those bands, and is only rough.", "The change that spin–orbit coupling makes to the gap is from HSE06 made self-consistent with it.", "In our tests on 16 gaps under 4 eV, HSE06 with the coupling was 0.2 eV narrower than measured on average, and it can be 1 eV narrower in an ionic crystal.", "Coordinates of k are in the reciprocal axes of the conventional cell."], "structure": {"cell": {"a": 3.825, "c": 6.233}, "sites": [["Sn", "1a", 0, 0, 0], ["Se", "2d", "1/3", "2/3", 0.2529]], "relaxed_in": "r²SCAN+rVV10", "starting_structure": "a measured one from the Crystallography Open Database"}, "values": {"band_gap_eV": 1.3, "gap_type": "indirect", "valence_top_at": "near k = (0.14, 0, 0.05)", "conduction_bottom_at": "near k = (0, 0.47, 0.35)", "least_direct_gap_eV": 1.85, "least_direct_gap_at": "near k = (0, 0.44, 0.3)", "band_gap_with_spin_orbit_eV": 1.22, "least_direct_gap_with_spin_orbit_eV": 1.83}, "measured": ["The measured band gap is 1.2 eV, an indirect gap, at 300 K, by optical absorption, on a film about 10 μm thick, taken here to be of the form with space group P-3m1 (Kudrynskyi et al., Advanced Functional Materials, 2020).", "The measured least direct gap is 1.62 eV, at an unstated temperature, from optical measurements (quoted by Gonzalez and Oleynik, arXiv:1609.04381, 2016).", "A measured gap includes the effects of vibrations and of spin–orbit coupling, which usually narrow it, and an optical one is lower again by the exciton's binding. Where the gap is indirect, a value that isn't said to be direct or indirect may be the lowest direct gap.", "Measured: band gap 1.0 eV.", "Measured: band gap 1.0 eV (1T layered hexagonal (trigonal), optical absorption).", "Measured: band gap 1.03 eV.", "Measured: smallest direct gap 1.62 eV (optical measurement).", "Measured: smallest direct gap 1.97 eV (CdI2 type, single crystal, 77 K, allowed direct transitions, optical absorption edge).", "Measured: smallest direct gap 1.62 eV (CdI2 type, single crystal, 300 K, forbidden direct transitions, optical absorption edge)."], "ground_state": {"method": "r²SCAN+rVV10", "program": "dft", "energy_above_hull_meV_per_atom": 0, "band_gap_eV": 0.9, "band_gap_with_spin_orbit_eV": 0.84, "magnetic_order": "none"}, "run_times": {"this_property": ["HSE06 single point with band energies, 2 runs (3 atoms, bands at 5 k-points): 32 s (75 k-points) and 44 s (240 k-points) on 16 vCPUs (Intel Xeon).", "HSE06+SOC single point with band energies (3 atoms, 75 k-points, bands at 5 k-points): 87 s on 16 vCPUs (Intel Xeon).", "Together these used 43 vCPU-minutes."]}}